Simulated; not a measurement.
{"material": "amorphous Si₅₄Al₂₄Y₂₂ oxynitride with 5% N", "nominal_atomic_percent": {"Al": 8.8, "N": 3.17, "O": 60.16, "Si": 19.8, "Y": 8.07}, "how_its_cells_were_made": "The learned potential PET-MAD-S 1.6 cooled 6 melts of about 101 atoms (starting temperature 3900 to 4300 K) at 87 to 94 K/ps, with its pressure corrected to DFT's, to 45% of their starting temperature, and then to 300 K in a few ps. VASP, in r²SCAN+rVV10 without spin, then relaxed each glass's atoms and volume at 0 K. Springs kept the hot anions from pairing. So fast a quench leaves more disorder than a real glass has, and the composition may really crystallise or unmix.", "cells": 6, "density": {"method": "The volume that VASP's r²SCAN+rVV10 gave after the learned potential's quench.", "known_error": "It was 4% from the measured density (root mean square) in 45 oxide glasses and dense films.", "g_per_cm3": 3.16}, "thermal_conductivity": {"method": "Calculated by the harmonic theory of Allen and Feldman, in r²SCAN+rVV10 without spin, by our plane-wave PAW DFT code. That relaxed each cell's atoms again at its volume, to 0.003 eV/Å, and found its force constants by perturbation theory, at 500 eV and Γ. They were interpolated to 4×4×4 wavevectors, with the long-ranged forces of the Born charges. A mode's diffusivity sums its couplings to the others by the heat flux, and we gave that sum's delta function a Gaussian's standard deviation of 1.3 to 1.4 meV, which is four spacings of the lower half of the modes. The modes have Bose–Einstein statistics, and the structure is frozen at every temperature. Anharmonicity, the long free paths of sound waves, any electrons' heat and a film's interfaces are left out.", "known_error": "It usually reads low, and it failed its check on films. For about 55 bulk oxide glasses at room temperature, it gave a median 0.8 of the measured value, and 0.65 to 1.1 for eight in ten. About a quarter of those were measured as diffusivities, which we multiplied by our own heat capacities. For 19 oxide and nitride films the median was 0.8 too, but that range was 0.5 to 1.6, and it predicted the changes between one laboratory's films no better than assuming none. In–Zn and In–Ga–Zn oxides read 0.45 to 0.75, and no oxide of Hf or Zr could be checked. Other temperatures are nearly unchecked, and the cold values can be much lower still, as Si₃N₄'s was at 100 K.", "numerical_tests": "In tests on three to fourteen oxide cells each, other k-points, a higher cutoff or HSE06 moved the value at 300 K by under 2%. Twice the atoms moved Al₂O₃'s by 2%, and SiO₂'s by −1 ± 8%. VASP's force constants, with our own sum, agreed within 3% in two cells.", "at_300_k_w_per_m_k": 0.829, "its_standard_error_over_the_cells": 0.01, "by_cell_at_300_k_w_per_m_k": {"1": 0.837, "2": 0.8, "3": 0.809, "4": 0.808, "5": 0.882, "6": 0.839}, "thermal_diffusivity_at_300_k_mm2_per_s": 0.414, "by_temperature_w_per_m_k": {"100 K": 0.406, "150 K": 0.57, "200 K": 0.685, "250 K": 0.768, "300 K": 0.829, "400 K": 0.912, "500 K": 0.962, "600 K": 0.994}}, "minimum_thermal_conductivity": {"method": "Cahill and Pohl's formula, for comparison, with the speeds of sound from Voigt's averages of VASP's r²SCAN+rVV10 elastic constants. For those a learned potential proposed how the ions follow a strain.", "known_error": "For about 75 oxides and nitrides, the value at 300 K was a median 1.0 times the measured one, and 0.7 to 1.6 for eight in ten. Such cells' Young's moduli average about a fifth under the measured ones, so the speeds are probably a tenth low.", "longitudinal_and_transverse_speeds_km_per_s": [5.95, 3.33], "at_300_k_w_per_m_k": 1.1, "at_high_temperature_w_per_m_k": 1.3}, "thermodynamics": {"method": "Our harmonic sums over the same r²SCAN+rVV10 modes of our DFT code, at constant volume.", "known_error": "They weren't checked against measurements. They leave out anharmonicity, expansion, the glass transition and the configurational entropy.", "heat_capacity_j_per_g_k": {"100 K": 0.232, "150 K": 0.364, "200 K": 0.474, "250 K": 0.563, "300 K": 0.635, "400 K": 0.741, "500 K": 0.81, "600 K": 0.855}, "vibrational_entropy_at_300_k_j_per_k_and_mole_of_atoms": 15.4, "zero_point_energy_mev_per_atom": 92.8}, "vibrations": {"method": "Our sums over the same harmonic r²SCAN+rVV10 modes and Allen–Feldman diffusivities of our DFT code, with the cells pooled. A participation ratio is 1 where all atoms share a mode's energy equally.", "known_error": "They weren't checked against measurements. In four cells of various glasses, VASP's wavenumbers agreed within about 5 cm⁻¹ (root mean square). So small a cell describes the lowest band poorly, and overstates a localised mode's participation ratio.", "columns": ["per cent of the modes", "their mean diffusivity in mm²/s", "per cent of the conductivity at 300 K", "their mean participation ratio at Γ", "per cent of the infrared intensity at Γ, by the Born charges of every cell"], "by_wavenumber_per_cm": {"0 to 100": [5.7, 0.791, 16.9, 0.29, 0.5], "100 to 200": [13.9, 0.554, 27.8, 0.37, 2.4], "200 to 300": [14.1, 0.432, 20.3, 0.44, 3.9], "300 to 400": [12.9, 0.371, 14.4, 0.45, 7.0], "400 to 500": [11.7, 0.317, 9.7, 0.41, 11.0], "500 to 600": [8.3, 0.245, 4.5, 0.33, 6.5], "600 to 700": [6.5, 0.221, 2.6, 0.27, 7.6], "700 to 800": [5.6, 0.165, 1.3, 0.22, 6.8], "800 to 900": [4.9, 0.097, 0.5, 0.11, 11.5], "900 to 1000": [6.1, 0.155, 0.8, 0.14, 18.3], "1000 to 1100": [6.5, 0.207, 0.9, 0.15, 15.5], "1100 to 1200": [3.4, 0.216, 0.4, 0.09, 7.6], "1200 to 1300": [0.5, 0.068, 0.0, 0.02, 1.3]}}, "dielectric_response": {"method": "Perturbation theory in r²SCAN+rVV10 by our DFT code, on a shifted 2×2×2 mesh, with the ions' part from the harmonic modes at Γ. One soft mode can dominate that part in a cell, so these are medians over every cell.", "known_error": "These weren't themselves checked against measurements. In 356 oxide cells both constants were a median 2% above those of a method in VASP, whose static constant erred by about 25% against measured oxides. That one was 1.6 to 1.8 times too high for five of nine films with much La or Zr, and only 0.4 to 0.6 of the four highest measured constants, those of Nb₂O₅, SrTa₂O₆, LaLuO₃ and a bismuth borate.", "electronic_dielectric_constant": 2.76, "static_dielectric_constant": 8.09, "mean_born_charges_e": {"Al": 2.74, "N": -2.11, "O": -1.82, "Si": 3.18, "Y": 3.59}}, "run_times": ["r²SCAN+rVV10 relaxation, perturbation theory with a field and Allen–Feldman sums in our DFT code, 6 runs (101 to 103 atoms): 430 to 512 s each on 16 vCPUs (AMD EPYC)."]}